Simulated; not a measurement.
{"formula": "SrGaWO5", "space_group": "C2/c", "property": "relaxed structure and formation energy", "method": {"name": "r²SCAN+U (U = 3 eV on W)", "program": "dft", "known_error": "On oxides and halides with a U in our tests, it missed measured formation enthalpies by 0.03 eV per atom and volumes by 1% on average. Its competing phases and elements may have used any of our builds. Put on one zero, their energies agreed within 0.13 meV per atom in nine of ten, but about one magnetic run in fifty ended in another state."}, "notes": ["A learned potential took the relaxation's first steps, and DFT finished it. No distortion of lower symmetry was looked for, except any that an order of spins or orbitals brings, so the crystal may be unstable against one.", "The values with spin–orbit coupling rest on a further run, with no atom moved and the spins started along c. All the others leave it out.", "The hull is built from a list of measured and predicted phases of these elements, in the same method. Most of those were relaxed by a learned potential and then loosely by DFT, which in a few left the potential's cell as it was.", "The energies of the metals with a U, and of O₂, F₂ and Cl₂, each have a shift that is fitted to measured formation enthalpies.", "A label such as O1 counts that element's sites, in the structure's order.", "Our list of phases has no other structure of this formula, so none was compared.", "Its gap is called direct or indirect in the zone of the magnetic cell, which is twice as large as the crystal's primitive cell and folds its bands.", "The formation energy isn't corrected for spin–orbit coupling.", "The gap in r²SCAN+U may be too narrow, but a U on Mo or W can also open a gap in a crystal that is really a metal.", "The magnetic orders were compared without spin–orbit coupling, which is strong on W, and can change which is lowest.", "r²SCAN+U can choose the wrong magnetic order, or give one to a crystal that really has none.", "A U can give moments to a compound with one d electron that really has none, as it does the metal SrVO₃, and VO₂, whose ions really pair."], "caution": "Some of these results are doubtful; see the notes after them.", "values": {"formation_energy_eV_per_atom": -2.529, "energy_above_hull_meV_per_atom": 64, "band_gap_eV": 1.41, "gap_is_direct": false, "least_direct_gap_eV": 1.55, "density_g_per_cm3": 6.43, "volume_Å3_per_atom": 13.6, "magnetic_order": "antiferromagnetic", "kind_of_order_is_decided_in_this_method": true, "net_moment_μB_per_formula_unit": 0.0, "band_gap_with_spin_orbit_eV": 1.33, "dimensions_of_bonding": 3, "is_polar": false, "nearest_neighbours_Å": {"Ga–O": 1.83, "W–O": 1.94, "Sr–O": 2.48}, "neighbours": {"Sr": "7 O at 2.48 to 2.64 Å", "Ga": "4 O (2 at 1.83 and 2 at 1.85 Å) [GaO₄ tetrahedron, angles 99 to 116°]", "W": "6 O (2 at 1.94, 2 at 1.95 and 2 at 2.03 Å) [WO₆ octahedron]", "O1": "2 W at 1.95 Å (149° apart) and 1 Sr at 2.48 Å", "O2": "1 Ga at 1.83 Å, 1 W at 2.03 Å (Ga–O–W 125°) and 2 Sr at 2.56 and 2.64 Å", "O3": "1 Ga at 1.85 Å, 1 W at 1.94 Å (Ga–O–W 145°) and 1 Sr at 2.57 Å"}, "shortest_distances_of_other_pairs_Å": {"Sr–Ga": 3.36, "Ga–W": 3.42, "Sr–W": 3.55, "W–W": 3.76}, "lowest_mixture_of_other_formulas": [{"formula": "SrWO4", "space_group": "I4_1/a", "share_of_atoms": 0.625, "formation_energy_eV_per_atom": -2.828, "structure_is_from": "the Materials Project"}, {"formula": "SrGa12O19", "space_group": "P6_3mc", "share_of_atoms": 0.267, "formation_energy_eV_per_atom": -2.259, "structure_is_from": "the Materials Project"}, {"formula": "SrGa2O4", "space_group": "P2_1/c", "share_of_atoms": 0.087, "formation_energy_eV_per_atom": -2.545, "structure_is_from": "the Materials Project"}, {"formula": "W", "share_of_atoms": 0.021}], "energy_above_that_mixture_meV_per_atom": 64}, "structure": {"cell": {"a": 6.904, "b": 9.228, "c": 7.52, "beta": 114.71}, "sites": [["Sr", "4e", 0, 0.3258, 0.25], ["Ga", "4e", 0, 0.6898, 0.25], ["W", "4a", 0, 0, 0], ["O", "4e", 0, 0.0573, 0.25], ["O", "8f", 0.0937, 0.2046, 0.5949], ["O", "8f", 0.2046, 0.4408, 0.9053]], "relaxed_in": "r²SCAN+U (U = 3 eV on W)", "before_relaxation": {"source": "a calculated one from the Alexandria database", "space_group": "C2/c", "cell": {"a": 7.036, "b": 9.362, "c": 7.643, "beta": 115.1}, "sites": [["Sr", "4e", 0, 0.3255, 0.25], ["Ga", "4e", 0, 0.6893, 0.25], ["W", "4a", 0, 0, 0], ["O", "4e", 0, 0.0615, 0.25], ["O", "8f", 0.0923, 0.2057, 0.5949], ["O", "8f", 0.203, 0.4432, 0.9017]]}}, "notes_on_the_results": {"notes": ["Through its 7 O, Sr shares edges with 2 Sr, 1 Ga and 4 W, and corners with 4 Ga. Through its 4 O, Ga shares an edge with 1 Sr, and corners with 4 Sr and 4 W. Through its 6 O, W shares edges with 4 Sr, and corners with 4 Ga and 2 W (W–O–W 149°).", "The formation energy is relative to fcc Sr (ferromagnetic in r²SCAN, unlike the real metal; the moments lower that metal by about 8 meV per Sr atom), α-Ga, W's fitted energy and O₂'s fitted energy.", "The lowest calculated mixture of competing phases rests on the fitted energy of W, with which that metal's compounds are usually off by 0.1 eV for each of its atoms, and seldom by over 0.3. Alloys and other metal-rich compounds of W are left out in r²SCAN+U, and one of them might lower the mixture.", "Occupations of the d shells' natural orbitals, out of 1 for each spin, with U = 3 eV on W: W, majority 0.95, 0.39, 0.35, 0.33, 0.28 and minority 0.36, 0.34, 0.26, 0.25, 0.20.", "The electrons with a U may settle in several states, and this is the lowest that a search found in this cell."]}, "run_times": {"relaxation_and_ground_state": ["The learned potential PET-MAD, first guess at the structure, which DFT may not use (16 atoms): 11 s on 4 vCPUs (AMD EPYC).", "r²SCAN+U single point, 8 runs: from 10 s (16 atoms, 45 k-points, light settings) to 22 s (32 atoms, 12 k-points, spin-polarised, light settings) on 4 vCPUs (AMD EPYC), summing to 2.1 min.", "r²SCAN+U single point, 10 runs (spin-polarised): from 9 s (16 atoms, 45 k-points, light settings) to 21 s (16 atoms, 180 k-points) on 16 vCPUs (AMD EPYC), summing to 2.4 min.", "r²SCAN+U search for the lowest filling of the orbitals, 2 runs (spin-polarised, light settings): 43 s (32 atoms, 8 k-points) and 2.4 min (16 atoms, 18 k-points) on 4 vCPUs (AMD EPYC).", "r²SCAN+U relaxation (16 atoms, 100 k-points, spin-polarised, 7 steps): 20 s on 16 vCPUs (AMD EPYC).", "r²SCAN+U single point with band energies, 4 runs (32 atoms, spin-polarised): from 18 s (20 k-points, bands at 14 k-points) to 51 s (90 k-points, bands at 71 k-points) on 16 vCPUs (AMD EPYC), summing to 2.4 min.", "r²SCAN+U+SOC single point with band energies (32 atoms, 20 k-points, bands at 14 k-points): 6.3 min on 16 vCPUs (AMD EPYC).", "Together these used 3.4 vCPU-hours."]}}